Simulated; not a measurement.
{"formula": "FeB4O7", "space_group": "P2_1/m", "property": "infrared spectrum", "method": {"name": "r²SCAN+U (U = 2.5 eV on Fe), from the harmonic vibrations at Γ and the Born charges, with those charges from Berry phases, and with the electronic permittivity in HSE06", "program": "dft", "known_error": "In our tests of r²SCAN on 200 measured infrared and Raman lines of 41 crystals, half of the frequencies were within 1.6% and nine in ten within 7%, soft ones worst, but no intensity was compared with a measurement; none of those tests was on a magnet."}, "notes": ["In our tests HSE06's electronic permittivity was 5% below the measured one in MnO, and 7 to 25% below PBEsol+U's in four oxides.", "By symmetry, the optical modes are 21Ag + 15Bg, seen in Raman spectra alone; and 14Au + 19Bu, seen in infrared spectra alone.", "Only a few kinds of bond are examined in naming a mode's motion, so it may also stretch others.", "The magnetic order has less symmetry than the atoms, and the modes are averaged over its domains, so any splitting that it causes is left out.", "The lines are at their harmonic, transverse frequencies. Stability away from Γ wasn't calculated. Intensities are areas, averaged over directions and for a mole of the formula as it's written. A relative one has the largest as 100, and is null where symmetry forbids the line. Brackets give the direction of the field that is absorbed. Only the main shares of the kinetic energy are given.", "The remaining notes are on the crystal's structure and ground state.", "In our tests on oxides, the gap in r²SCAN with a U missed measured ones by 0.5 eV on average, and was about as often too wide as too narrow.", "r²SCAN+U can choose the wrong magnetic order, or give one to a crystal that really has none.", "With a U, an order of the d orbitals can distort a crystal far more than it really does."], "caution": "Some of these results are doubtful; see the notes after them.", "structure": {"cell": {"a": 6.322, "b": 5.188, "c": 6.362, "beta": 117.66}, "sites": [["Fe", "2e", 0.2276, 0.25, 0.2258], ["B", "2e", 0.6847, 0.25, 0.9213], ["B", "2e", 0.9188, 0.25, 0.6817], ["B", "4f", 0.296, 0.5002, 0.7056], ["O", "2e", 0.1922, 0.25, 0.756], ["O", "2e", 0.7569, 0.25, 0.1924], ["O", "2e", 0.913, 0.25, 0.9104], ["O", "4f", 0.1913, 0.5228, 0.452], ["O", "4f", 0.4488, 0.5233, 0.1874]], "relaxed_in": "r²SCAN+U (U = 2.5 eV on Fe)", "starting_structure": "a calculated one from the Materials Project"}, "values": {"infrared_active_lines": 33, "strongest_line_cm-1": 1139, "its_intensity_km_per_mol": 1811, "total_intensity_km_per_mol": 12119, "highest_polar_longitudinal_frequency_cm-1": 1355, "lines": [{"frequency_cm-1": 160, "symmetry": "Bg", "relative_intensity": null, "raman_active": true, "kinetic_energy": "Fe 83%"}, {"frequency_cm-1": 162, "symmetry": "Ag", "relative_intensity": null, "raman_active": true, "kinetic_energy": "Fe 91%"}, {"frequency_cm-1": 164, "symmetry": "Au (∥ b)", "relative_intensity": 13, "raman_active": false, "kinetic_energy": "O 54%, Fe 43%"}, {"frequency_cm-1": 170, "symmetry": "Ag", "relative_intensity": null, "raman_active": true, "kinetic_energy": "Fe 69%, O 26%"}, {"frequency_cm-1": 181, "symmetry": "Bu (⊥ b)", "relative_intensity": 7, "raman_active": false, "kinetic_energy": "Fe 70%, O 23%"}, {"frequency_cm-1": 211, "symmetry": "Bg", "relative_intensity": null, "raman_active": true, "kinetic_energy": "O 85%"}, {"frequency_cm-1": 252, "symmetry": "Bu (⊥ b)", "relative_intensity": 8, "raman_active": false, "kinetic_energy": "Fe 71%, O 23%"}, {"frequency_cm-1": 260, "symmetry": "Ag", "relative_intensity": null, "raman_active": true, "kinetic_energy": "O 64%, Fe 31%"}, {"frequency_cm-1": 279, "symmetry": "Au (∥ b)", "relative_intensity": 0, "raman_active": false, "kinetic_energy": "O 91%"}, {"frequency_cm-1": 299, "symmetry": "Bg", "relative_intensity": null, "raman_active": true, "kinetic_energy": "O 91%"}, {"frequency_cm-1": 315, "symmetry": "Au (∥ b)", "relative_intensity": 0, "raman_active": false, "kinetic_energy": "O 91%"}, {"frequency_cm-1": 331, "symmetry": "Ag", "relative_intensity": null, "raman_active": true, "kinetic_energy": "O 77%, B 22%"}, {"frequency_cm-1": 333, "symmetry": "Au (∥ b)", "relative_intensity": 0, "raman_active": false, "kinetic_energy": "O 63%, Fe 25%"}, {"frequency_cm-1": 368, "symmetry": "Ag", "relative_intensity": null, "raman_active": true, "kinetic_energy": "O 62%, B 33%"}, {"frequency_cm-1": 385, "symmetry": "Bg", "relative_intensity": null, "raman_active": true, "kinetic_energy": "O 65%, B 33%"}, {"frequency_cm-1": 388, "symmetry": "Bu (⊥ b)", "relative_intensity": 0, "raman_active": false, "kinetic_energy": "O 92%"}, {"frequency_cm-1": 442, "symmetry": "Bg", "relative_intensity": null, "raman_active": true, "kinetic_energy": "O 83%"}, {"frequency_cm-1": 448, "symmetry": "Bu (⊥ b)", "relative_intensity": 2, "raman_active": false, "kinetic_energy": "O 93%"}, {"frequency_cm-1": 453, "symmetry": "Bg", "relative_intensity": null, "raman_active": true, "kinetic_energy": "O 87%"}, {"frequency_cm-1": 459, "symmetry": "Au (∥ b)", "relative_intensity": 0, "raman_active": false, "kinetic_energy": "O 89%"}, {"frequency_cm-1": 462, "symmetry": "Ag", "relative_intensity": null, "raman_active": true, "kinetic_energy": "O 77%, B 22%"}, {"frequency_cm-1": 469, "symmetry": "Ag", "relative_intensity": null, "raman_active": true, "kinetic_energy": "O 76%, B 24%"}, {"frequency_cm-1": 501, "symmetry": "Bg", "relative_intensity": null, "raman_active": true, "kinetic_energy": "O 77%, B 23%"}, {"frequency_cm-1": 523, "symmetry": "Bu (⊥ b)", "relative_intensity": 0, "raman_active": false, "kinetic_energy": "O 94%"}, {"frequency_cm-1": 534, "symmetry": "Bu (⊥ b)", "relative_intensity": 1, "raman_active": false, "kinetic_energy": "O 89%"}, {"frequency_cm-1": 542, "symmetry": "Bg", "relative_intensity": null, "raman_active": true, "kinetic_energy": "O 68%, B 32%"}, {"frequency_cm-1": 549, "symmetry": "Ag", "relative_intensity": null, "raman_active": true, "kinetic_energy": "O 97%"}, {"frequency_cm-1": 550, "symmetry": "Au (∥ b)", "relative_intensity": 17, "raman_active": false, "kinetic_energy": "O 69%, B 31%"}, {"frequency_cm-1": 553, "symmetry": "Au (∥ b)", "relative_intensity": 0, "raman_active": false, "kinetic_energy": "O 67%, B 33%"}, {"frequency_cm-1": 569, "symmetry": "Ag", "relative_intensity": null, "raman_active": true, "kinetic_energy": "B 64%, O 36%"}, {"frequency_cm-1": 613, "symmetry": "Au (∥ b)", "relative_intensity": 32, "raman_active": false, "kinetic_energy": "B 52%, O 46%"}, {"frequency_cm-1": 617, "symmetry": "Ag", "relative_intensity": null, "raman_active": true, "kinetic_energy": "O 85%"}, {"frequency_cm-1": 633, "symmetry": "Bu (⊥ b)", "relative_intensity": 5, "raman_active": false, "kinetic_energy": "O 84%, B 16%"}, {"frequency_cm-1": 634, "symmetry": "Ag", "relative_intensity": null, "raman_active": true, "kinetic_energy": "O 78%, B 22%"}, {"frequency_cm-1": 646, "symmetry": "Bg", "relative_intensity": null, "raman_active": true, "kinetic_energy": "B 67%, O 33%"}, {"frequency_cm-1": 663, "symmetry": "Bg", "relative_intensity": null, "raman_active": true, "kinetic_energy": "O 50%, B 50%", "motion": "stretches B–O"}, {"frequency_cm-1": 665, "symmetry": "Bu (⊥ b)", "relative_intensity": 35, "raman_active": false, "kinetic_energy": "B 55%, O 45%"}, {"frequency_cm-1": 695, "symmetry": "Bu (⊥ b)", "relative_intensity": 46, "raman_active": false, "kinetic_energy": "B 67%, O 33%", "motion": "stretches B–O"}, {"frequency_cm-1": 699, "symmetry": "Au (∥ b)", "relative_intensity": 47, "raman_active": false, "kinetic_energy": "O 64%, B 36%", "motion": "stretches B–O"}, {"frequency_cm-1": 701, "symmetry": "Au (∥ b)", "relative_intensity": 2, "raman_active": false, "kinetic_energy": "O 59%, B 41%", "motion": "stretches B–O"}, {"frequency_cm-1": 713, "symmetry": "Ag", "relative_intensity": null, "raman_active": true, "kinetic_energy": "O 53%, B 47%"}, {"frequency_cm-1": 723, "symmetry": "Bu (⊥ b)", "relative_intensity": 5, "raman_active": false, "kinetic_energy": "O 56%, B 44%"}, {"frequency_cm-1": 734, "symmetry": "Ag", "relative_intensity": null, "raman_active": true, "kinetic_energy": "O 87%"}, {"frequency_cm-1": 741, "symmetry": "Bu (⊥ b)", "relative_intensity": 9, "raman_active": false, "kinetic_energy": "O 72%, B 27%"}, {"frequency_cm-1": 756, "symmetry": "Bg", "relative_intensity": null, "raman_active": true, "kinetic_energy": "O 97%"}, {"frequency_cm-1": 780, "symmetry": "Bu (⊥ b)", "relative_intensity": 36, "raman_active": false, "kinetic_energy": "O 70%, B 30%"}, {"frequency_cm-1": 784, "symmetry": "Ag", "relative_intensity": null, "raman_active": true, "kinetic_energy": "O 79%, B 21%", "motion": "stretches B–O"}, {"frequency_cm-1": 801, "symmetry": "Bu (⊥ b)", "relative_intensity": 39, "raman_active": false, "kinetic_energy": "O 84%, B 16%", "motion": "stretches B–O"}, {"frequency_cm-1": 864, "symmetry": "Bu (⊥ b)", "relative_intensity": 91, "raman_active": false, "kinetic_energy": "O 62%, B 38%", "motion": "stretches B–O"}, {"frequency_cm-1": 886, "symmetry": "Ag", "relative_intensity": null, "raman_active": true, "kinetic_energy": "O 70%, B 30%", "motion": "stretches B–O"}, {"frequency_cm-1": 908, "symmetry": "Ag", "relative_intensity": null, "raman_active": true, "kinetic_energy": "O 65%, B 35%"}, {"frequency_cm-1": 930, "symmetry": "Bg", "relative_intensity": null, "raman_active": true, "kinetic_energy": "O 60%, B 40%", "motion": "stretches B–O"}, {"frequency_cm-1": 963, "symmetry": "Au (∥ b)", "relative_intensity": 0, "raman_active": false, "kinetic_energy": "O 63%, B 37%", "motion": "stretches B–O"}, {"frequency_cm-1": 973, "symmetry": "Ag", "relative_intensity": null, "raman_active": true, "kinetic_energy": "B 56%, O 44%", "motion": "stretches B–O"}, {"frequency_cm-1": 1028, "symmetry": "Au (∥ b)", "relative_intensity": 14, "raman_active": false, "kinetic_energy": "B 59%, O 41%", "motion": "stretches B–O"}, {"frequency_cm-1": 1028, "symmetry": "Ag", "relative_intensity": null, "raman_active": true, "kinetic_energy": "B 77%, O 23%", "motion": "stretches B–O"}, {"frequency_cm-1": 1030, "symmetry": "Bg", "relative_intensity": null, "raman_active": true, "kinetic_energy": "B 54%, O 46%", "motion": "stretches B–O"}, {"frequency_cm-1": 1043, "symmetry": "Bu (⊥ b)", "relative_intensity": 23, "raman_active": false, "kinetic_energy": "B 80%, O 20%", "motion": "stretches B–O"}, {"frequency_cm-1": 1058, "symmetry": "Bu (⊥ b)", "relative_intensity": 1, "raman_active": false, "kinetic_energy": "B 63%, O 37%", "motion": "stretches B–O"}, {"frequency_cm-1": 1069, "symmetry": "Ag", "relative_intensity": null, "raman_active": true, "kinetic_energy": "B 80%, O 20%", "motion": "stretches B–O"}, {"frequency_cm-1": 1077, "symmetry": "Au (∥ b)", "relative_intensity": 95, "raman_active": false, "kinetic_energy": "B 81%, O 19%", "motion": "stretches B–O"}, {"frequency_cm-1": 1088, "symmetry": "Bu (⊥ b)", "relative_intensity": 14, "raman_active": false, "kinetic_energy": "B 78%, O 22%", "motion": "stretches B–O"}, {"frequency_cm-1": 1133, "symmetry": "Bg", "relative_intensity": null, "raman_active": true, "kinetic_energy": "B 90%", "motion": "stretches B–O"}, {"frequency_cm-1": 1139, "symmetry": "Bu (⊥ b)", "relative_intensity": 100, "raman_active": false, "kinetic_energy": "B 57%, O 43%", "motion": "stretches B–O"}, {"frequency_cm-1": 1146, "symmetry": "Au (∥ b)", "relative_intensity": 4, "raman_active": false, "kinetic_energy": "B 68%, O 32%", "motion": "stretches B–O"}, {"frequency_cm-1": 1169, "symmetry": "Ag", "relative_intensity": null, "raman_active": true, "kinetic_energy": "B 70%, O 30%", "motion": "stretches B–O"}, {"frequency_cm-1": 1178, "symmetry": "Ag", "relative_intensity": null, "raman_active": true, "kinetic_energy": "B 55%, O 44%", "motion": "stretches B–O"}, {"frequency_cm-1": 1181, "symmetry": "Bg", "relative_intensity": null, "raman_active": true, "kinetic_energy": "B 66%, O 34%", "motion": "stretches B–O"}, {"frequency_cm-1": 1189, "symmetry": "Bu (⊥ b)", "relative_intensity": 21, "raman_active": false, "kinetic_energy": "O 52%, B 48%", "motion": "stretches B–O"}]}, "ground_state": {"method": "r²SCAN+U", "program": "dft", "energy_above_hull_meV_per_atom": 7, "magnetic_order": "antiferromagnetic"}, "notes_on_the_results": {"notes": ["The second strongest line, at 1077 cm⁻¹, is 95% as strong as the strongest, so a small error could make them change places.", "The Born charges, as means over directions and each element's atoms, are 2.46 for Fe, 2.57 for B and −1.82 for O. A line's dipole needn't follow from the mean Born charges, since their principal values run from −2.55 to −1.11 for O.", "The remaining notes are on the crystal's structure and ground state.", "The crystal's structure is within 0.1 Å of space group Cmcm.", "The crystal's relaxation began in space group Cmcm with 24 atoms in the primitive cell, and didn't keep that symmetry."]}, "run_times": {"this_property": ["r²SCAN+U finite-difference Γ-point phonons with their ground state (48 atoms, 32 k-points, spin-polarised): 1.7 h on 16 vCPUs (AMD EPYC).", "r²SCAN+U single point with Berry-phase polarisation, 73 runs (48 atoms, 48 k-points, spin-polarised): 43 to 80 s each on 16 vCPUs, summing to 76 min.", "HSE06 single point (48 atoms, 12 k-points, spin-polarised): 28 min on 16 vCPUs (AMD EPYC).", "HSE06 DFPT permittivity and Born charges with their ground state (48 atoms, 12 k-points, further k-points of its own for the field's response, spin-polarised): 11 min on 32 vCPUs (AMD EPYC).", "Together these used 61 vCPU-hours."]}}